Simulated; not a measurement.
{"formula": "Cu2(OH)3Cl", "space_group": "P2_1/c", "property": "relaxed structure and formation energy", "method": {"name": "r²SCAN", "program": "dft", "known_error": "On oxides and halides in our tests, it missed measured formation enthalpies by 0.07 eV per atom and volumes by 1% on average. Its competing phases and elements may have used any of our builds. Put on one zero, their energies agreed within 0.13 meV per atom in nine of ten, but about one magnetic run in fifty ended in another state."}, "notes": ["The hull is built from a list of measured and predicted phases of these elements, in the same method. Most of those were relaxed by a learned potential and then loosely by DFT, which in a few left the potential's cell as it was.", "In our tests the cohesive energies of 22 transition metals missed by 0.4 eV per atom on average, and a compound carries its elements' errors in proportion.", "The formation energy leaves out zero-point energy, which matters with so much hydrogen.", "A label such as Cu1 counts that element's sites, in the structure's order.", "The formation energy is relative to fcc Cu, O₂ molecules, H₂ molecules and Cl₂ molecules.", "r²SCAN can choose the wrong magnetic order, or give one to a crystal that really has none."], "caution": "Some of these results are doubtful; see the notes after them.", "values": {"formation_energy_eV_per_atom": -0.917, "energy_above_hull_meV_per_atom": 0, "cohesive_energy_eV_per_atom": 3.65, "band_gap_eV": 1.2, "gap_is_direct": false, "least_direct_gap_eV": 1.22, "density_g_per_cm3": 3.76, "volume_Å3_per_atom": 10.48, "magnetic_order": "antiferromagnetic", "kind_of_order_is_decided_in_this_method": true, "net_moment_μB_per_formula_unit": 0.0, "dimensions_of_bonding": 3, "is_polar": false, "nearest_neighbours_Å": {"O–H": 0.97, "Cu–O": 1.92, "H–Cl": 2.05}, "neighbours": {"Cu1": "6 O (2 at 1.97, 2 at 2.01 and 2 at 2.41 Å)", "Cu2 and Cu3": "4 O at 1.92 to 2.00 Å and 2 Cl at 2.77 to 2.93 Å [CuO₄Cl₂ octahedron, uneven bonds, angles 77 to 103°]", "O1 and O2": "1 H at 0.98 Å and 3 Cu at 1.97 to 2.01 Å", "O3": "1 H at 0.97 Å and 3 Cu (1 at 1.92, 1 at 1.94 and 1 at 2.41 Å, the nearest two 127° apart)", "H1, H2 and H3": "1 O at 0.97 to 0.98 Å, facing 1 Cl at 2.05 to 2.12 Å (O–H···Cl 164 to 165°)", "Cl": "1 H at 2.05 Å (bonded to another atom) and 3 Cu (1 at 2.77, 1 at 2.80 and 1 at 2.93 Å)"}, "shortest_distances_of_other_pairs_Å": {"Cu–Cu": 2.96}, "lowest_mixture_of_other_formulas": [{"formula": "Cu(OH)Cl", "space_group": "P2_1/c", "share_of_atoms": 0.444, "formation_energy_eV_per_atom": -0.878, "structure_is_from": "the Materials Project"}, {"formula": "H2O", "space_group": "Cmc2_1", "share_of_atoms": 0.333, "formation_energy_eV_per_atom": -1.045, "structure_is_from": "the Materials Project"}, {"formula": "CuO", "space_group": "C2/c", "share_of_atoms": 0.222, "formation_energy_eV_per_atom": -0.771, "structure_is_from": "the Materials Project"}], "energy_above_that_mixture_meV_per_atom": -8}, "measured": ["Measured at an unlisted temperature: a = 6.168 Å, b = 6.833 Å, c = 10.158 Å and β = 117.30° (Malcherek and Schlüter, Acta Crystallographica B, 2009; COD 9014704). The relaxed volume is 0.8% smaller. In the measured cell, the relaxed fractional coordinates put every atom within 0.09 Å of its measured place.", "The calculation began from the structure of COD 2104366 (Malcherek and Schlüter, Acta Crystallographica B, 2009, doi:10.1107/S0108768109013901).", "The measured magnetic order is antiferromagnetic, at low temperature (quoted by Zhao et al., arXiv:1904.03798, 2019).", "The measured Néel temperature is 18.1 K, the upper of two magnetic transitions, from the specific heat (quoted by Puphal et al., arXiv:1811.02462, 2018).", "A real order can be non-collinear, or repeat over a longer distance than any of the few arrangements that are calculated.", "Measured on Cu2(OH)3Cl (phase not stated): density 3.75 g/cm³ (298 K).", "Measured on Cu2(OH)3Cl (atacamite, Pnma): density 3.756 g/cm³ (calculated from X-ray cell).", "Measured on Cu4Cl2(OH)6 (atacamite, Pnma): formation enthalpy -396.2 kcal/mol.", "Measured: volume 10.45 Å³/atom (diffraction).", "Measured: volume 10.53 Å³/atom (294 K, diffraction)."], "structure": {"cell": {"a": 6.155, "b": 6.86, "c": 10.025, "beta": 116.94}, "sites": [["Cu", "2a", 0, 0, 0], ["Cu", "2b", 0.5, 0, 0], ["Cu", "4e", 0.0095, 0.2315, 0.2523], ["O", "4e", 0.1414, 0.5222, 0.7239], ["O", "4e", 0.2175, 0.6743, 0.46], ["O", "4e", 0.2658, 0.2104, 0.9478], ["H", "4e", 0.3046, 0.185, 0.5207], ["H", "4e", 0.2665, 0.7124, 0.0272], ["H", "4e", 0.3199, 0.5232, 0.7695], ["Cl", "4e", 0.3115, 0.5083, 0.1877]], "relaxed_in": "r²SCAN", "before_relaxation": {"source": "a measured one from the Crystallography Open Database", "space_group": "P2_1/c", "cell": {"a": 6.123, "b": 6.835, "c": 10.155, "beta": 116.9}, "sites": [["Cu", "2a", 0, 0, 0], ["Cu", "2b", 0.5, 0, 0], ["Cu", "4e", 0.0035, 0.2456, 0.2506], ["O", "4e", 0.1478, 0.5056, 0.7321], ["O", "4e", 0.2265, 0.6845, 0.459], ["O", "4e", 0.2377, 0.1944, 0.9568], ["H", "4e", 0.247, 0.202, 0.527], ["H", "4e", 0.26, 0.707, 0.03], ["H", "4e", 0.301, 0.507, 0.721], ["Cl", "4e", 0.3062, 0.5014, 0.1939]]}}, "notes_on_the_results": {"notes": ["DFT reaches this structure both by itself and after a learned potential has taken the relaxation's first steps. No distortion of lower symmetry was looked for, except any that an order of spins or orbitals brings, so the crystal may be unstable against one.", "Through its 6 O, Cu1 shares edges with 6 Cu. Through their 4 O and 2 Cl, Cu2 and Cu3 each share edges with 6 Cu.", "Another structure of this formula, a measured one (COD 9007718) in space group Pnma, lies 1 meV per atom above the crystal, which counts as a tie, and has nearly the same volume.", "The relaxed crystal is itself among the listed phases, one from the Materials Project, and the Materials Project or the COD lists a sample in its space group.", "The band gap is indirect, from a point near k = (0, 0.38, 0.25) to a point near k = (0.44, 0.17, −0.37). The least direct gap lies at a point near k = (0.02, 0.5, −0.21). Here k is in the reciprocal axes of the conventional cell.", "Without a U, the gap in r²SCAN of a compound with moments on an open d shell can be several times too narrow."]}, "run_times": {"relaxation_and_ground_state": ["The learned potential PET-MAD, first guess at the structure, which DFT may not use (36 atoms): 14 s on 4 vCPUs (AMD EPYC).", "r²SCAN single point, 62 runs (spin-polarised): from 5 s (36 atoms, 24 k-points) to 46 s (36 atoms, 96 k-points) on 16 vCPUs, summing to 22 min.", "r²SCAN single point (36 atoms, 36 k-points, light settings): 18 s on 4 vCPUs (Intel Xeon).", "r²SCAN relaxation, 8 runs (36 atoms, spin-polarised): from 32 s (24 k-points, 6 steps) to 89 s (96 k-points, 2 steps) on 16 vCPUs (Intel Xeon), summing to 7.2 min.", "r²SCAN single point with band energies, 2 runs (36 atoms, 96 k-points, spin-polarised): 29 s (bands at 83 k-points) and 85 s (bands at 124 k-points) on 16 vCPUs.", "Together these used 8.4 vCPU-hours."]}}